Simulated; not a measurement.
{"fragment": "Mo(CH2CHCH2)Cp(CO)2", "formula": "MoC10H10O2", "covered_by": "CH2CHCH2*, 5 in the cell, or 2.9 a nm²", "abbreviations": {"Cp": "cyclopentadienyl, C5H5"}, "face": "Mo(110)", "about": "Part of a network of reactions for the thermal atomic layer deposition of Mo on itself. The slab was cut from the crystal at rev-vdW-DF2's lattice (a = 3.149 Å), and is 6.7 Å thick, with its lowest 50% of atoms held. In rev-vdW-DF2's tests of this slab with Cl, CO and an adatom, a finer k-mesh than the energies' moved an energy of adsorption by up to 0.03 eV (1.5%), a wider cell (where the site was the same) by 0.02 eV (0.8%), and more held layers by 0.02 eV (0.9%), where the percentages are of those energies' mean size. ", "method": "Plane-wave PAW DFT in our DFT code. rev-vdW-DF2 made the structures and vibrations, from starts that learned potentials proposed, and r²SCAN+rVV10, optB88-vdW and RPBE are single points on those structures. optB88-vdW is close kin to rev-vdW-DF2, so their agreement shows little. RPBE has no dispersion, so it binds large fragments too weakly, to the slab and to each other. A star marks what is adsorbed. Energies are electronic, with no zero-point energy unless they say so. PET-MAD ran with D3 dispersion. The slab is Mo100, with its lowest 50 atoms held, in a cell of 1.75 nm² by 25 Å, with a dipole correction. Its k-mesh is 2×2 shifted for structures and 3×3 for energies, which are extrapolated from a Gaussian smearing of 0.2 eV. Each energy had a search for lower electronic states. rev-vdW-DF2's also tested for a magnet, and the other methods have spin only where it found one. In a bond or a structure the slab's atoms are marked (s) and the layer's (l), and z is from the slab's highest atom under the layer alone. Atoms count as bonded within 1.22 times the sum of their covalent radii plus 0.1 Å, and hollows of different stacking aren't told apart. Wavenumbers are with the slab held still, so by the reduced mass the stretch of a bond to one of its atoms is too low, by up to about half where that atom is much the lighter. The layer is held still too, so the stretch of a heavy atom's bond to one of its light atoms can be several times too low. The layer's copies are spectators, and whatever the equation names is added to them. Every structure has that same count, which stay whole on the slab but are arranged anew, and its energy is taken against the layer alone, as its own search arranged it, which needn't be the lowest way. What is added can squeeze the spectators into the rest of a small cell, which can cost more than on a wide face at this coverage. Only a metal atom that is added, bare or in a complex, may bond to spectators, and not if one of its ligands is their like. Any other bond to one counts as another species, and so as another step. Whether such a layer would form, or last at a process's temperature, isn't tested here.", "the_layer_alone_in_rev-vdW-DF2": {"copies_by_their_bonds": {"C to 1 Mo; C to 2 Mo; C to 3 Mo; H to 1 Mo (×2)": 5}}, "known_errors": ["Against 9 binding energies of H, O and small molecules on Ru, Rh and Ir, derived from measurements, the mean absolute error was 0.33 eV (29% of the mean size) in rev-vdW-DF2, 0.49 (43%) in r²SCAN+rVV10, 0.33 (29%) in optB88-vdW and 0.29 (25%) in RPBE. In rev-vdW-DF2, all of them were too strong. RPBE's error is mostly that of NH₃ and two alkanes, which it binds too weakly or not at all. In rev-vdW-DF2, 7 differences between them of over 0.2 eV (0.61 on average) were 25% off, and 100% had the right sign. So rev-vdW-DF2 missed our pass mark (0.2 eV and 25%, with differences under 50% off and 85% right in sign). Trends between faces are barely tested. No measured case had a halogen, a precursor or a large ligand, or was on Mo or a compound.", "In all 26 whole reactions that were checked against tabulated enthalpies (of metal halides, carbonyls and RuO₄), all four methods put the way from the gaseous precursor to the film too far uphill, by a mean 1.6 to 1.9 eV a molecule (47% to 57% of the mean size). Their spread doesn't show this error, and how it's shared among the steps is unknown.", "That check is of clean faces. Among spectators only two values were checked, water's binding among O on Ru and CO's barrier to burning among O on Rh (with 0.44 of a layer, against the measured 0.5), and the mean absolute error was 0.18 eV (20% of the mean size) in rev-vdW-DF2, 0.33 (37%) in r²SCAN+rVV10, 0.18 (21%) in optB88-vdW and 0.27 (30%) in RPBE. These are too few for a pass.", "A lower arrangement may exist. A fragment that is no step's reactant has seldom had such a start.", "Of 161 random states and tops on covered faces, a search twice as long from another seed found one lower by over 0.1 eV for 29 (18%), by 1.12 eV at most, and only a higher one for 25. It found one for 1 of the 2 that had none.", "In 14 random cases with no spin in the narrower cells, VASP's r²SCAN+rVV10 gave the saddles' heights over their two ends within 0.008 eV of this program's on average (1.0% of their mean size), and 0.04 eV at worst."], "search": "The learned potential PET-MAD relaxed 56 starts, and then 32 changes to the lowest. The starts brought the free molecule down onto the layer or into a hole in it, or took its poses from the clean face, so a lower form may lie behind a barrier. Another learned potential relaxed the lowest again. DFT relaxed 4 of the proposed structures.", "reaction": "Mo(CH2CHCH2)Cp(CO)2(g) → Mo(CH2CHCH2)Cp(CO)2*", "its_energy_eV": {"covered": {"rev-vdW-DF2": -2.4, "r²SCAN+rVV10": -2.86, "optB88-vdW": -2.46, "RPBE": 0.99, "range": "3.85 eV, 177% of their mean size (0.46 eV without RPBE)", "signs": "differ, but only by RPBE's"}, "clean": {"rev-vdW-DF2": -5.17, "r²SCAN+rVV10": -5.74, "optB88-vdW": -4.85, "RPBE": -2.33}}, "rise_from_the_clean_face_eV": {"rev-vdW-DF2": 2.77, "r²SCAN+rVV10": 2.89, "optB88-vdW": 2.39, "RPBE": 3.32, "range": "0.93 eV, 33% of their mean size (0.50 eV without RPBE)", "signs": "agree"}, "entrance": "PET-MAD pressed the molecule through the layer onto the slab and lifted it off in several ways, and DFT relaxed only the highest point of the lowest one or two, with the height of its centre held and springs that keep its bonds from stretching far, which can raise it. A point whose layer then moved by over 0.8 Å is passed over, so the easiest way in may be lower. It lay 4.6 Å from the slab, and at -0.05 eV against the free molecule in rev-vdW-DF2. So no clear barrier over the gas was seen, but the potential may hide one further in.", "in_rev-vdW-DF2": {"bonded": "Mo to 4 Mo; C to 2 Mo (×2); C to 1 Mo; C to 3 Mo (×2); O to 1 Mo; O to 2 Mo", "bonded_on_the_clean_face": "Mo to 4 Mo; C to 3 Mo (×3); H to 1 Mo; C to 1 Mo; C to 2 Mo; O to 1 Mo; O to 2 Mo", "bonds_to_the_slab_Å": {"Mo1–Mo(s)": [2.7, 3.1, 3.26, 3.37], "C2–Mo(s)": [2.31, 2.4], "C5–Mo(s)": [2.19], "C7–Mo(s)": [2.29, 2.4], "C20–Mo(s)": [2.13, 2.27, 2.45], "O21–Mo(s)": [2.17], "C22–Mo(s)": [2.08, 2.3, 2.39], "O23–Mo(s)": [2.17, 2.38]}, "own_bonds_Å": {"Mo1–C5": 2.34, "C2–C5": 1.53, "C5–C7": 1.53, "Mo1–C10": 2.47, "Mo1–C12": 2.42, "C10–C12": 1.41, "Mo1–C14": 2.36, "C12–C14": 1.43, "Mo1–C16": 2.35, "C14–C16": 1.42, "Mo1–C18": 2.41, "C10–C18": 1.43, "C16–C18": 1.42, "Mo1–C20": 2.07, "C20–O21": 1.35, "Mo1–C22": 2.08, "C22–O23": 1.37}, "bader_charge_e": -2.89, "bader_charges_e": {"Mo1": 1.22, "C2": -0.37, "C5": -0.4, "C7": -0.37, "C10": -0.11, "C12": -0.11, "C14": -0.13, "C16": -0.12, "C18": -0.14, "C20": -0.24, "O21": -1.09, "C22": -0.28, "O23": -1.1}, "work_function_eV": {"the_layer_alone": 3.57, "with_it": 3.42}, "wavenumbers_cm-1": "64 91 101 123 144 162 174 209 222 229 248 270 285 308 317 325 332 341 355 370 382 411 419 435 516 575 582 595 614 640 679 782 810 817 824 829 842 900 907 917 950 999 1012 1030 1039 1041 1055 1058 1059 1108 1120 1133 1249 1353 1354 1364 1367 1417 1431 2857 2881 2921 2950 3060 3122 3138 3150 3150 3174", "to_the_nearest_spectators_Å": ["H8–H(l) 1.96", "O23–H(l) 2.33", "O21–H(l) 2.39"], "structure_Å": "Mo1 0.00 0.00 2.33; C2 -0.88 -3.23 1.93; H3 -1.55 -4.02 2.32; H4 0.12 -3.35 2.38; C5 -1.43 -1.85 2.29; H6 -1.37 -1.72 3.37; C7 -2.90 -1.62 1.92; H8 -3.52 -2.44 2.33; H9 -3.22 -0.66 2.35; C10 0.14 -0.82 4.65; H11 -0.10 -1.85 4.91; C12 1.41 -0.37 4.25; H13 2.32 -0.96 4.16; C14 1.31 1.03 4.00; H15 2.13 1.68 3.71; C16 -0.04 1.43 4.20; H17 -0.45 2.43 4.08; C18 -0.78 0.27 4.59; H19 -1.84 0.24 4.82; C20 -0.90 1.65 1.46; O21 -1.35 2.89 1.77; C22 1.84 -0.24 1.38; O23 3.16 -0.21 1.73; Mo(s) -1.32 -1.73 0.11; Mo(s) -2.13 0.90 -0.12; Mo(s) 1.42 -1.61 -0.13; Mo(s) 0.61 1.00 -0.11; Mo(s) -0.30 -4.18 -0.09; Mo(s) -3.97 -1.55 -0.11; Mo(s) -0.31 3.53 -0.02; Mo(s) 3.27 1.03 -0.05; Mo(s) 4.21 -1.50 0.03; H(l) -3.49 -4.33 1.82; H(l) 5.20 -1.18 2.31; H(l) -3.60 3.61 2.19"}, "doubts": ["Some of these results are doubtful; see the notes after them."], "notes_on_the_results": {"doubts": ["In rev-vdW-DF2 1 of 4 starts of Mo(CH2CHCH2)Cp(CO)2* didn't stay as they were. The lowest of those became MoCp(CO)2* + CH2CHCH2*, 0.14 eV below the given state, which may be short-lived.", "On PET-MAD 19 of 112 starts of Mo(CH2CHCH2)Cp(CO)2* on the clean face broke up, so it may split as it lands. Its state is only the lowest that stayed whole."]}, "run_times": ["a search for a fragment's layers with the learned potential PET-MAD (188 atoms): 5,809 s on 16 vCPUs (Intel Xeon).", "anneals by molecular dynamics, and relaxations with a learned potential, and not DFT (140 atoms): 139 s on one shared H100.", "relaxations with a learned potential, and not DFT, 2 runs (140 to 163 atoms): 2 to 4 s each on one shared H100.", "rev-vdW-DF2 relaxation of a slab in our DFT code, 9 runs (140 to 163 atoms): 140 to 1,212 s each on 16 vCPUs (AMD EPYC, Intel Xeon).", "rev-vdW-DF2 single point on a slab in our DFT code, with a search for lower electronic states, 3 runs (140 atoms): 76 to 727 s each on 16 vCPUs (AMD EPYC, Intel Xeon).", "a search for a fragment's poses with the learned potential PET-MAD (123 atoms): 1,533 s on 16 vCPUs (AMD EPYC).", "a search for a fragment's poses among spectators with the learned potential PET-MAD (163 atoms): 1,468 s on 16 vCPUs (AMD EPYC).", "r²SCAN+rVV10 single point on a slab in our DFT code, with a search for lower electronic states, 4 runs (140 to 163 atoms): 360 to 908 s each on 16 vCPUs (AMD EPYC, Intel Xeon).", "optB88-vdW single point on a slab in our DFT code, with a search for lower electronic states, 4 runs (140 to 163 atoms): 151 to 305 s each on 16 vCPUs (AMD EPYC, Intel Xeon).", "RPBE single point on a slab in our DFT code, with a search for lower electronic states, 4 runs (140 to 163 atoms): 87 to 384 s each on 16 vCPUs (AMD EPYC, Intel Xeon).", "a run of our DFT code that needed more memory, 4 runs (140 to 163 atoms): 266 to 476 s each on 16 vCPUs (AMD EPYC, Intel Xeon).", "rev-vdW-DF2 single point on a slab in our DFT code, with a search for lower electronic states, 4 runs (140 to 163 atoms): 335 to 556 s each on 32 vCPUs (AMD EPYC, Intel Xeon).", "rev-vdW-DF2 force constants of an adsorbate by finite differences in our DFT code, 4 runs (163 atoms): 1,384 to 2,470 s each on 16 vCPUs (AMD EPYC, Intel Xeon).", "rev-vdW-DF2 relaxation with a molecule's height held in our DFT code, with the learned potential PET-MAD choosing the steps (163 atoms): 922 s on 16 vCPUs (Intel Xeon)."]}